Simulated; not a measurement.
{"fragment": "Al(N(CH3)2)(CH3O)", "formula": "AlC3H9NO", "face": "D0₂₃-ZrAl₃(110)", "about": "Part of a network of reactions for the thermal atomic layer deposition of ZrAl3 on itself. The slab was cut from the crystal at rev-vdW-DF2's lattice (a = 4.007, c = 17.296 Å), and is 8.6 Å thick, with its lowest 57% of atoms held and Al outermost. In rev-vdW-DF2 it had the lowest surface energy of 26 endings of 5 low-index faces that aren't polar, each in its smallest cell, at chemical potentials midway between those of the film's equilibria with its two neighbouring solids. In rev-vdW-DF2's tests of this slab with Cl, CO and an adatom, a finer k-mesh than the energies' moved an energy of adsorption by up to 0.03 eV (1.9%), a wider cell (where the site was the same) by 0.01 eV (0.7%), and more held layers by 0.05 eV (3.6%), where the percentages are of those energies' mean size. The film is taken to be this form of the crystal, though it may grow in another, or be amorphous.", "method": "Plane-wave PAW DFT. rev-vdW-DF2 made the structures and vibrations, from starts that learned potentials proposed, and r²SCAN+rVV10, optB88-vdW and RPBE are single points on those structures. optB88-vdW is close kin to rev-vdW-DF2, so their agreement shows little, and RPBE has no dispersion, so it binds large fragments too weakly. A star marks what is adsorbed. Each fragment is alone in its cell on a clean face, where a film that grows is crowded and rough. Energies are electronic, with no zero-point energy unless they say so. The slab is Al66Zr18, with its lowest 48 atoms held, in a cell of 1.47 nm² by 25 Å, with a dipole correction. Its k-mesh is 2×2 shifted for structures and 3×3 shifted for energies, which are extrapolated from a Gaussian smearing of 0.2 eV. Each energy had a search for lower electronic states. rev-vdW-DF2's also tested for a magnet, and the other methods have spin only where it found one. Free molecules and solids were relaxed in rev-vdW-DF2 too, in cells and meshes of their own, and each method has one cutoff for them and the slab. Atoms count as bonded within 1.22 times the sum of their covalent radii plus 0.1 Å, and hollows of different stacking aren't told apart. Wavenumbers are with the slab held still, so by the reduced mass the stretch of a bond to one of its atoms is too low, by up to about half where that atom is much the lighter.", "search": "The learned potential PET-MAD relaxed 112 starts, which were made by docking it at random sites. It then tried 96 changes to the lowest. Another learned potential relaxed 144 more starts. DFT relaxed 5 of the proposed structures.", "known_errors": ["Against 9 binding energies of H, O and small molecules on Ru, Rh and Ir, derived from measurements, the mean absolute error was 0.33 eV (29% of the mean size) in rev-vdW-DF2, 0.49 (43%) in r²SCAN+rVV10, 0.33 (29%) in optB88-vdW and 0.29 (25%) in RPBE. In rev-vdW-DF2, all of them were too strong. RPBE's error is mostly that of NH₃ and two alkanes, which it binds too weakly or not at all. In rev-vdW-DF2, 7 differences between them of over 0.2 eV (0.61 on average) were 25% off, and 100% had the right sign. So rev-vdW-DF2 missed our pass mark (0.2 eV and 25%, with differences under 50% off and 85% right in sign). Trends between faces are barely tested. No measured case had a halogen, a precursor or a large ligand, or was on Mo or a compound.", "In all 26 whole reactions that were checked against tabulated enthalpies (of metal halides, carbonyls and RuO₄), all four methods put the way from the gaseous precursor to the film too far uphill, by a mean 1.6 to 1.9 eV a molecule (47% to 57% of the mean size). Their spread doesn't show this error, and how it's shared among the steps is unknown.", "A random 75 early fragments were searched again, about three times as hard and from another seed. In rev-vdW-DF2 that found a state over 0.1 eV lower (3% of a mean formation energy) in 6 of them, by at most 0.8 eV. The larger ones among them had had about 50 to 65 starts on PET-MAD, where later ones have 112."], "formation_energy_eV": {"reaction": "Al(solid) + 3 CH4(g) + NH3(g) + H2O(g) → Al(N(CH3)2)(CH3O)* + 4 H2(g)", "rev-vdW-DF2": 0.08, "r²SCAN+rVV10": 0.34, "optB88-vdW": -0.17, "RPBE": 1.7, "range": "1.87 eV, 327% of their mean size (0.51 eV without RPBE)", "signs": "differ"}, "in_rev-vdW-DF2": {"bonded": "Al to 4 Al and 1 Zr; N to 1 Al; O to 1 Al", "bonds_to_the_slab_Å": {"Al1–Zr(s)": [2.67], "Al1–Al(s)": [2.77, 2.81, 2.87, 2.95], "N6–Al(s)": [2.14], "O15–Al(s)": [2.05]}, "own_bonds_Å": {"Al1–N6": 1.94, "C2–N6": 1.48, "N6–C7": 1.48, "Al1–O15": 1.83, "C11–O15": 1.44}, "bader_charge_e": -0.75, "bader_charges_e": {"Al1": 1.09, "C2": 0.28, "N6": -1.5, "C7": 0.29, "C11": 0.47, "O15": -1.45}, "work_function_eV": {"clean": 4.21, "with_it": 3.46}, "d_band_centre_of_the_bonded_atoms_when_clean_eV": 1.24, "largest_move_of_a_slab_atom_Å": 0.23, "wavenumbers_cm-1": "66 80 85 90 108 126 160 180 194 208 242 251 263 289 372 395 489 558 886 997 1018 1075 1094 1129 1135 1150 1207 1384 1410 1417 1419 1433 1436 1439 1445 1454 2891 2894 2918 2946 2954 2971 2982 2989 3008", "poses_and_their_eV_above_it_on_the_structures_mesh": [["Al to 4 Al and 1 Zr; N to 1 Al; O to 1 Al", 0.0], ["Al to 2 Al and 1 Zr; N to 1 Al; O to 1 Al", 0.02], ["Al to 4 Al and 1 Zr; N to 1 Al; O to 1 Al", 0.02], ["Al to 2 Al and 1 Zr; N to 1 Al; O to 1 Al", 0.06], ["Al to 3 Al and 1 Zr; N to 1 Al", 0.09]], "structure_Å": "Al1 0.00 0.00 1.10; C2 -2.26 -1.11 2.57; H3 -2.01 -2.00 1.98; H4 -3.36 -1.06 2.68; H5 -1.82 -1.22 3.58; N6 -1.75 0.11 1.90; C7 -2.10 1.30 2.72; H8 -1.66 1.22 3.73; H9 -3.20 1.38 2.83; H10 -1.73 2.22 2.24; C11 2.21 0.59 3.02; H12 2.44 1.62 2.72; H13 1.51 0.60 3.87; H14 3.14 0.08 3.33; O15 1.62 -0.13 1.93; Zr(s) 0.17 -0.18 -1.56; Al(s) 2.59 -0.60 0.18; Al(s) 0.63 -2.66 -0.01; Al(s) -2.48 0.32 -0.10; Al(s) -0.38 2.45 -0.34"}, "run_times": ["a search for a fragment's poses with the learned potential PET-MAD (99 atoms): 752 s on 16 vCPUs (Intel Xeon).", "relaxations with a learned potential, and not DFT (99 atoms): 24 s on one shared H100.", "rev-vdW-DF2 relaxation of a slab, 6 runs (84 to 99 atoms): 34 to 291 s each on 16 vCPUs (AMD EPYC, Intel Xeon).", "rev-vdW-DF2 single point on a slab, with a search for lower electronic states, 4 runs (84 to 99 atoms): 63 to 493 s each on 16 vCPUs (AMD EPYC, Intel Xeon).", "r²SCAN+rVV10 single point on a slab, with a search for lower electronic states, 2 runs (84 to 99 atoms): 99 to 128 s each on 16 vCPUs (AMD EPYC).", "optB88-vdW single point on a slab, with a search for lower electronic states, 2 runs (84 to 99 atoms): 56 to 65 s each on 16 vCPUs (AMD EPYC).", "RPBE single point on a slab, with a search for lower electronic states, 2 runs (84 to 99 atoms): 31 to 78 s each on 16 vCPUs (AMD EPYC, Intel Xeon).", "rev-vdW-DF2 force constants of an adsorbate by finite differences in the DFT code, 3 runs (99 atoms): 410 to 714 s each on 16 vCPUs (AMD EPYC, Intel Xeon)."]}